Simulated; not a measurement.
{"formula": "Y2RuPd", "space_group": "Fm-3m", "property": "Mössbauer parameters", "of": {"nucleus": "99Ru"}, "method": {"name": "r²SCAN", "program": "dft", "known_error": "In our tests its isomer shifts missed 11 measured ones by 0.06 mm/s on average, of a range of 1.9."}, "notes": ["The parameters are for atoms at rest. Velocities are for the γ ray of 89.4 keV.", "The isomer shift is against Ru metal, from the density at the nucleus by a straight line that is fitted to the measured shifts of 11 sites. Four of those are complex ions, which we calculated in salts of our own choice."], "values": {"sites": {"Ru": {"isomer_shift_mm_per_s": -0.02, "quadrupole_coupling_mm_per_s": 0}}}, "structure": {"cell": {"a": 6.88}, "sites": [["Y", "8c", 0.25, 0.25, 0.25], ["Ru", "4a", 0, 0, 0], ["Pd", "4b", 0.5, 0.5, 0.5]], "relaxed_in": "r²SCAN", "starting_structure": "a calculated one from the Open Quantum Materials Database"}, "ground_state": {"method": "r²SCAN", "program": "dft", "energy_above_hull_meV_per_atom": 42, "magnetic_order": "none"}, "notes_on_the_results": {"notes": ["By Löwdin's projections, Ru's d orbitals hold 7.63 electrons. These counts move charge from anions to cations, so they compare only between sites with like neighbours, and to about 0.03 electron.", "The remaining notes are on the crystal's structure and ground state.", "The crystal lies 42 meV per atom above another structure of this formula, one from OQMD in space group P4/mmm."]}, "run_times": {"this_property": ["r²SCAN single point with electric field gradients, 2 runs (4 atoms): 15 s (17×17×17 k-mesh) and 29 s (23×23×23 k-mesh) on 4 vCPUs (Intel Xeon).", "r²SCAN single point (4 atoms, 14×14×14 k-mesh): 14 s on 4 vCPUs (Intel Xeon).", "Together these used 3.9 vCPU-minutes."]}}